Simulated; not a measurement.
{"formula": "Pt3Zn4", "space_group": "R-3m", "property": "Bader charges", "method": {"name": "r²SCAN, with Bader's analysis of the density", "program": "our DFT code", "known_error": "In our tests on over 100 crystals, our DFT code's and VASP's mean charges of an element differed by 0.01 e in the median, and by about 0.3 e at most, in perchlorates, where our DFT code's match a calculation with all the electrons."}, "notes": ["Sites are numbered by element in the order of the structure's list, and are given only where an element's atoms differ by 0.05 e or more.", "A Bader charge is not an oxidation state: in a salt it's usually smaller, and in an alloy it also counts how the atoms share the space.", "Our own script averages the atoms' charges, and gives any maximum of the density on a bond between two like atoms of a non-metal or metalloid to those atoms.", "Electrons between the atoms, as in an electride, count as an atom's unless the density has a maximum there.", "The values leave out spin–orbit coupling."], "values": {"mean_charges_e": {"Pt": -0.81, "Zn": 0.61}, "charges_of_unlike_sites_e": {"Pt1": -0.6, "Pt2": -0.92, "Zn1": 0.58, "Zn2": 0.64}, "mean_basin_volumes_Å3": {"Pt": 19.8, "Zn": 12.0}}, "structure": {"cell": {"a": 4.279, "c": 20.323}, "sites": [["Pt", "3a", 0, 0, 0], ["Pt", "6c", 0, 0, 0.2536], ["Zn", "6c", 0, 0, 0.1298], ["Zn", "6c", 0, 0, 0.3859]], "relaxed_in": "r²SCAN", "starting_structure": "a calculated one from the Alexandria database"}, "ground_state": {"method": "r²SCAN", "program": "our DFT code", "energy_above_hull_meV_per_atom": 64, "magnetic_order": "none"}, "run_times": {"this_property": ["Our DFT code, r²SCAN single point with Bader charges (7 atoms, 864 k-points): 24 s on 4 vCPUs (AMD EPYC)."]}}